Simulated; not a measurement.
{"formula": "SbOF3", "space_group": "Cmcm", "property": "refractive index and optical absorption", "method": {"name": "r²SCAN+rVV10 by independent particles, moved to HSE06's gap, without excitons, local fields, phonons or spin–orbit coupling", "program": "dft", "known_error": "In our tests on 54 crystals with direct gaps over 1.2 eV, it missed the refractive index measured below the gap by 3% on average, while Abbe numbers were about a quarter too high, and absorption near the edge was often only half the measured."}, "notes": ["Local fields would lower the index and the absorption most for light polarised perpendicular to its layers. In our tests on four layered semiconductors, that index less the one within the layers was 0.2 to 0.6 too high, so a large birefringence may be half the real one, and a small one many times too small or of the wrong sign. If p, d or f levels of Sb form a band edge, spin–orbit coupling mixes them, which can brighten a weak or forbidden transition, though not one that parity forbids, and can shrink the spread between polarisations.", "The onsets share the error of HSE06's gap. In our tests on 31 oxides and halides of Zn, Cd, Ga, In, Ge, Sn or Sb, HSE06's gap was nearly always narrower than the measured one, by 0.55 eV on average.", "The remaining notes are on the crystal's structure and ground state.", "The gap of a halide in r²SCAN+rVV10 is typically 25 to 35% too narrow, by our tests."], "caution": "The crystal's structure or ground state is in some doubt; see the notes after the results.", "structure": {"cell": {"a": 8.289, "b": 5.493, "c": 5.591}, "sites": [["Sb", "4c", 0, 0.2248, 0.25], ["O", "4a", 0, 0, 0], ["F", "4b", 0, 0.5, 0], ["F", "8g", 0.2208, 0.2857, 0.25]], "relaxed_in": "r²SCAN+rVV10", "starting_structure": "a calculated one from the Alexandria database"}, "values": {"refractive_index_at_long_wavelengths": 1.62, "electronic_permittivity": 2.63, "refractive_index_at_589_nm": 1.64, "refractive_index_at_589_nm_by_polarisation": {"along a": 1.64, "along b": 1.64, "along c": 1.65}, "birefringence_at_long_wavelengths": 0.009, "birefringence_at_589_nm": 0.01, "abbe_number": 39, "onset_of_direct_absorption_at_1_per_μm_eV": 3.85, "onset_above_band_gap_eV": 0.22, "onset_of_direct_absorption_at_10_per_μm_eV": 5.44, "direct_absorption_at_589_nm_per_μm": 0, "efficiency_of_an_ideal_solar_cell_0.5_μm_thick_by_direct_absorption_percent": 0.3}, "ground_state": {"method": "r²SCAN+rVV10", "program": "dft", "energy_above_hull_meV_per_atom": 23, "magnetic_order": "none"}, "notes_on_the_results": {"notes": ["Every transition is moved up by 1.16 eV, which makes the least direct gap 3.66 eV, as in HSE06. The band gap in HSE06 is 3.63 eV, and without phonons nothing is absorbed between the two.", "The transition across r²SCAN+rVV10's least direct gap, at Γ, is weak: its Kane energy 2|p|²/m is 0.35 eV, as a mean over polarisations (0.00 along a, 0.00 along b and 1.0 along c). The first transition at that point whose mean Kane energy is 1 eV or more lies 1.00 eV higher.", "Some polarisation reaches 1 per μm at 3.68 eV, and at 4.65 eV all of them do, a spread of 0.96 eV. By axis, it is first reached at 4.17 eV along a, 4.65 eV along b and 3.68 eV along c.", "Up to 11 eV, the mean ε₂, smoothed by 0.1 eV, has peaks of 1.5 at 9.0 eV and 1.4 at 9.6 eV.", "The remaining notes are on the crystal's structure and ground state.", "Another structure of this formula, one built by analogy with a form of IOF₃, in space group P2_12_12_1, whose strongest bonds, judged by their lengths, form a three-dimensional network, lies 17 meV per atom below the crystal."]}, "run_times": {"this_property": ["HSE06 single point with band energies (10 atoms, 84 k-points, bands at 2 k-points): 32 s on 16 vCPUs (Intel Xeon).", "r²SCAN+rVV10 single point with independent-particle optics (10 atoms, 128 k-points, 64-point k-mesh for the optics, 71 bands, k·p interpolation between the k-points): 46 s on 4 vCPUs (Intel Xeon).", "r²SCAN+rVV10 single point with independent-particle optics (10 atoms, 128 k-points, 1 k-point for the optics, 15 empty bands): 19 s on 4 vCPUs (Intel Xeon).", "Together these used 13 vCPU-minutes."]}}